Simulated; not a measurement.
{"title": "The residual resistivity of Pd2Si (Fe2P type) with Pd on sites of Si, 12.2 for each 100 of all its sites, which is 37% of its Si sites", "composition, at.%": {"Si": 21.2, "Pd": 78.8}, "the perfect crystal": "Pd2Si (Fe2P type), P-62m (189)", "series": ["The residual resistivity of Pd2Si (Fe2P type) with Pd on sites of Si", "The residual resistivity of Pd2Si (Fe2P type) with defects, about 12 for each 100 of all the crystal's sites", "The residual resistivity of silicides with the other element on sites of Si, about 12 for each 100 of all the crystal's sites"], "method": "The Kubo–Greenwood formula, summed by our own script on the levels and velocities of plane-wave PAW DFT in VASP 6.6.1, in r²SCAN, PBEsol and LDA, all on structures that PBEsol relaxed at 400 eV on 2×2×2 k-points. Each method has one self-consistent run on each cell, on 8 other inequivalent k-points, at 400 eV, with a Gaussian smearing of 0.1 eV and the PBE PAW datasets Si and Pd. These cells have no spin, since PBEsol, begun with parallel moments, had kept none over 0.15 μB by the end of its relaxation, though its iterations can lose weak ones. A periodic cell conducts perfectly by itself, so each one's conductivity, as a mean over directions, was summed with an added scattering rate η of 0.1 to 0.5 eV (a Lorentzian's half width), and fitted to 1/(ρ + aη) + cη. The result is the cells' mean ρ, and the extrapolation is our own. The atoms are at rest, so it leaves out phonons, as well as grain boundaries, surfaces, spin–orbit coupling and localisation beyond the cell.", "structures found by": "Three supercells of different shapes each had 63 Si and 126 Pd sites. In each, 23 random Si atoms were replaced by Pd. Each cell was shaken and relaxed on the learned potential PET-MAD, and PBEsol then relaxed its atoms and its cell. The disorder is frozen in, and wasn't annealed. We didn't calculate whether the crystal would hold so much, or would hold it in this form, so a real film may instead have other defects, clusters or a second phase.", "our tests": "We compared about 680 of our results with about 3 defects for each 100 sites, in PBEsol, with the dilute limit by another method and program, which they needn't match exactly. In hosts with ample carriers, about 530 defects with no spin gave a median of 0.99 times that limit, with four fifths between 0.78 and 1.22 times, and all between 0.3 and 2.5. Another 70 weak scatterers, whose limit is under 5 µΩ·cm, gave 0.8 to 2.3 times, and 34 that were run with spin 0.2 to 1.9. In semimetals and other hosts with few carriers, 46 gave 0.1 to 3.3 times. That leaves out the cases that we call unresolved and ten whose guests lay in another place, and no larger amount was compared. The functionals share these errors, so their spread is no bound on them.", "lab check": "This method narrowly passed its lab check on crystals. r²SCAN (or PBEsol, for three with moments) was off by a factor of 1.32 on average, where our limit for passing is 1.35, against the measured residual resistivities of 21 crystals with 2 to 26% of vacancies or solutes. It gave 0.6 to 1.3 times the measured value, but 3.5 times for one nitride whose perfect crystal is unstable. It put in the right order all ten pairs that differ only in amount, and whose measured values differ by over 20%. None had interstitials or exchanged atoms, and none was of NiAl, TiN, Ru, Mo, Rh or Ir.", "doubts": ["Some of these results are doubtful; see the notes after them."], "results": {"r²SCAN": {"the residual resistivity, in µΩ·cm": 78.9, "the same from each cell alone, µΩ·cm": [81.2, 77.6, 77.8], "the same from η of 0.2 to 0.6 eV, µΩ·cm": 81.0, "the same for the perfect crystal, which should give zero, µΩ·cm": 3.5, "states at the Fermi level, per eV and atom": 0.44, "the perfect crystal's states there": 0.18}, "PBEsol": {"the residual resistivity, in µΩ·cm": 80.7, "the same from each cell alone, µΩ·cm": [82.2, 80.7, 79.2], "the same from η of 0.2 to 0.6 eV, µΩ·cm": 82.9, "the same for the perfect crystal, which should give zero, µΩ·cm": 4.0, "states at the Fermi level, per eV and atom": 0.48, "the perfect crystal's states there": 0.19}, "LDA": {"the residual resistivity, in µΩ·cm": 80.5, "the same from each cell alone, µΩ·cm": [81.9, 80.4, 79.1], "the same from η of 0.2 to 0.6 eV, µΩ·cm": 82.7, "the same for the perfect crystal, which should give zero, µΩ·cm": 4.0, "states at the Fermi level, per eV and atom": 0.48, "the perfect crystal's states there": 0.19}}, "the methods' range, as % of their mean": 2, "the resistivity over the number of defects for each 100 of all the sites, µΩ·cm": {"r²SCAN": 6.5, "PBEsol": 6.6, "LDA": 6.6}, "each element's rough share of the states at the Fermi level within the atoms' spheres, in r²SCAN, %": {"Si": 6, "Pd": 94}, "the relaxed cells, in PBEsol": {"density, g/cm³": 10.4, "the perfect crystal's density, g/cm³": 9.61, "swelling over the perfect crystal with as many sites, % by volume (unsure by 0.5 points or more)": 3.4, "the largest principal strain of any cell against the perfect crystal, at equal volumes, % (unsure by up to 2 points)": 16.3, "rms move of the atoms from their sites, Å": 0.56, "shortest and typical distance from an atom of the first element to the nearest of the second, Å": {"Si–Si": [2.76, 3.36], "Si–Pd": [2.28, 2.36], "Pd–Pd": [2.53, 2.67]}}, "the first cell": {"vectors, Å": [[-0.228, -11.715, 6.901], [-9.761, 5.458, 6.578], [-10.185, -5.899, -10.102]], "atoms, Å": [["Si", -10.26, -9.58, 0.64], ["Si", -10.08, -10.49, 4.21], ["Si", -16.86, -2.45, 0.22], ["Si", -13.39, -4.01, -0.43], ["Si", -16.79, -6.09, 1.49], ["Si", -13.51, -4.68, 3.21], ["Si", -7.02, -11.65, -1.5], ["Si", -6.33, -8.04, -1.62], ["Si", -12.13, -3.36, 6.73], ["Si", -6.77, -11.96, 2.15], ["Si", -7.03, -8.21, 2.7], ["Si", -3.44, -9.61, 3.82], ["Si", -10.32, -13.31, 0.15], ["Si", -6.73, -3.82, -6.03], ["Si", -10.25, -5.46, -5.5], ["Si", -9.74, -2.32, -3.19], ["Si", -9.64, -6.53, -1.55], ["Si", -10.08, -2.36, 0.37], ["Si", -6.92, -4.47, 0.27], ["Si", -10.08, -5.55, 2.68], ["Si", -9.36, -1.76, 4.83], ["Si", -9.83, -2.27, 10.0], ["Si", -16.96, -10.04, 0.2], ["Si", -9.97, -6.13, 11.96], ["Si", -13.39, -8.05, 6.61], ["Si", -10.02, -9.92, 6.96], ["Si", -13.26, -0.05, 1.62], ["Si", -10.48, 2.25, 2.96], ["Si", -9.85, 1.79, 6.77], ["Si", -3.61, -2.85, 1.28], ["Si", -10.21, -9.98, -7.02], ["Si", -10.28, -9.82, -3.3], ["Si", -13.63, -11.77, -1.38], ["Si", -6.44, -7.68, 6.99], ["Si", -6.5, -0.25, 1.47], ["Si", -6.95, -8.24, 10.01], ["Si", -6.82, -0.14, 4.94], ["Si", -16.92, -2.23, -3.45], ["Si", -13.87, -4.12, -4.33], ["Si", -10.31, -13.61, -3.35], ["Pd", -13.58, -7.88, -0.81], ["Pd", -13.44, -11.21, 2.54], ["Pd", -8.86, -11.47, 0.12], ["Pd", -15.99, -7.83, 0.22], ["Pd", -12.56, -10.22, 0.14], ["Pd", -10.8, -12.13, 2.34], ["Pd", -16.19, -9.93, 2.38], ["Pd", -11.23, -7.27, 1.11], ["Pd", -13.83, -8.54, 1.83], ["Pd", -13.38, -0.16, -1.81], ["Pd", -8.38, -12.28, 4.03], ["Pd", -15.93, -7.5, 3.26], ["Pd", -11.47, -9.45, 2.69], ["Pd", -10.75, -0.68, -1.65], ["Pd", -13.77, -9.13, 4.51], ["Pd", -11.03, -8.49, 5.28], ["Pd", -11.84, -5.9, -0.99], ["Pd", -9.57, -7.54, -6.54], ["Pd", -16.07, -4.87, -0.4], ["Pd", -14.1, -5.9, 1.24], ["Pd", -8.56, -9.68, -5.23], ["Pd", -14.81, -3.04, 1.25], ["Pd", -7.38, -7.81, -3.68], ["Pd", -12.2, -6.71, 3.48], ["Pd", -10.05, -7.34, -3.76], ["Pd", -15.86, -4.7, 3.32], ["Pd", -14.31, -6.38, 5.12], ["Pd", -8.32, -9.47, -1.64], ["Pd", -14.08, -3.7, 5.37], ["Pd", -12.15, -5.74, 6.6], ["Pd", -8.67, -7.77, 0.41], ["Pd", -6.35, -10.32, 0.38], ["Pd", -4.28, -12.09, 1.84], ["Pd", -8.47, -10.09, 2.34], ["Pd", -4.19, -9.37, 1.64], ["Pd", -6.32, -0.27, -0.94], ["Pd", -11.75, -6.11, 10.25], ["Pd", -9.36, -7.73, 3.23], ["Pd", -5.96, -10.19, 3.62], ["Pd", -4.15, -11.07, 5.43], ["Pd", -8.14, -9.73, 5.26], ["Pd", -4.58, -8.33, 5.55], ["Pd", -15.13, -0.37, 0.13], ["Pd", -12.74, -13.06, 0.45], ["Pd", -8.89, -4.02, -7.02], ["Pd", -7.86, -5.78, -5.22], ["Pd", -10.84, -3.17, -5.17], ["Pd", -8.48, -13.7, 1.68], ["Pd", -6.92, -3.63, -3.64], ["Pd", -5.47, -5.87, -3.69], ["Pd", -12.8, -2.17, -3.5], ["Pd", -9.3, -4.69, -3.18], ["Pd", -7.36, -5.86, -1.58], ["Pd", -11.13, -3.41, -1.51], ["Pd", -8.16, -2.78, -1.23], ["Pd", -6.03, -7.47, 0.67], ["Pd", -12.44, -1.79, 0.28], ["Pd", -9.4, -4.94, 0.28], ["Pd", -7.58, -5.77, 2.23], ["Pd", -11.82, -4.25, 1.48], ["Pd", -8.15, -2.86, 1.64], ["Pd", -10.55, -2.17, 2.75], ["Pd", -6.02, -4.52, 4.17], ["Pd", -9.78, -6.05, 5.26], ["Pd", -5.04, -7.0, 3.19], ["Pd", -13.2, -2.2, 3.16], ["Pd", -8.68, -3.98, 3.97], ["Pd", -7.17, -7.05, 4.83], ["Pd", -11.49, -4.17, 4.35], ["Pd", -7.27, -2.39, 5.71], ["Pd", -7.53, -4.95, 6.47], ["Pd", -9.73, -5.65, 7.96], ["Pd", -5.02, -5.87, 6.81], ["Pd", -11.66, -1.53, 5.34], ["Pd", -9.79, -3.42, 6.47], ["Pd", -7.12, -6.14, 8.86], ["Pd", -11.28, -3.83, 8.88], ["Pd", -7.92, -2.98, 8.47], ["Pd", -15.14, -11.6, 0.53], ["Pd", -2.48, -7.39, 3.84], ["Pd", -9.1, -4.61, 10.39], ["Pd", -17.66, -12.36, 1.64], ["Pd", -1.5, -9.41, 5.52], ["Pd", -18.33, -8.28, 1.61], ["Pd", -8.69, -0.36, 0.19], ["Pd", -6.21, -13.26, 0.15], ["Pd", -12.45, -10.28, 6.74], ["Pd", -10.81, 0.28, 1.78], ["Pd", -14.34, 2.11, 1.46], ["Pd", -11.33, -7.98, 7.98], ["Pd", -12.67, 3.2, 3.19], ["Pd", -4.56, -6.38, -1.2], ["Pd", -8.33, -0.48, 3.06], ["Pd", -5.67, -13.21, 3.87], ["Pd", -12.73, 0.62, 3.79], ["Pd", -10.15, 0.57, 4.69], ["Pd", -5.32, -3.89, -1.53], ["Pd", -10.75, 3.22, 5.08], ["Pd", -3.59, -1.92, -0.86], ["Pd", -3.31, -6.87, 1.12], ["Pd", -8.35, -0.07, 6.75], ["Pd", -5.8, -2.34, 0.59], ["Pd", -2.44, -4.43, -0.06], ["Pd", -10.41, -1.24, 7.97], ["Pd", -4.97, -4.78, 1.58], ["Pd", -1.35, -2.35, 1.77], ["Pd", -3.5, -5.23, 4.85], ["Pd", -18.42, -6.34, -0.52], ["Pd", -6.03, -1.82, 3.32], ["Pd", -2.13, -4.88, 2.62], ["Pd", -10.8, -11.84, -5.02], ["Pd", -3.67, -2.85, 3.58], ["Pd", -11.54, -9.22, -5.22], ["Pd", -12.82, -7.56, -3.31], ["Pd", -8.67, -11.57, -3.31], ["Pd", -4.75, -3.11, 6.03], ["Pd", -12.74, -10.15, -2.85], ["Pd", -10.94, -11.78, -1.63], ["Pd", -15.34, -9.78, -1.54], ["Pd", -10.96, -8.54, -1.4], ["Pd", -3.31, -9.74, 7.7], ["Pd", -1.8, -0.11, -0.09], ["Pd", -8.74, -7.82, 7.02], ["Pd", -5.94, -9.9, 7.4], ["Pd", -3.93, -0.48, 1.82], ["Pd", -8.16, 1.88, 1.9], ["Pd", -4.82, -7.9, 8.88], ["Pd", -13.11, -4.16, -6.56], ["Pd", -12.22, -6.7, -5.92], ["Pd", -9.33, -7.49, 9.94], ["Pd", -5.72, 1.22, 3.28], ["Pd", -14.66, -6.35, -4.89], ["Pd", -7.94, 2.28, 4.86], ["Pd", -15.12, -2.39, -5.3], ["Pd", -16.09, -7.09, -2.4], ["Pd", -11.89, -5.11, -3.67], ["Pd", -19.22, -1.65, -3.19], ["Pd", -16.15, -4.45, -3.54], ["Pd", -14.1, -5.36, -2.18], ["Pd", -18.1, -3.73, -1.76], ["Pd", -14.97, -2.6, -1.61], ["Pd", -16.29, -10.1, 5.13], ["Pd", -10.92, -5.52, -7.89], ["Pd", -15.64, -12.21, 3.55], ["Pd", -12.73, -13.03, -3.3], ["Pd", -18.99, -10.48, 3.42], ["Pd", -17.34, -0.84, -1.47], ["Pd", -11.27, -14.65, -1.49], ["Pd", -8.53, -13.62, -1.62]]}, "notes_on_the_results": {"doubts": ["In our other runs, in r²SCAN, this crystal distorted easily beside a defect, so part of the value may come from the host's own distortion.", "In the relaxation up to 40% of a cell's atoms on sites moved by over 0.6 Å, so the lattice has partly rebuilt itself, and the name says only how it began.", "A cell changed its shape by 16%, which a film's surroundings might not allow."]}, "run_times": ["relaxations with the learned potential PET-MAD, and not DFT, 4 runs (189 atoms): 47 to 334 s each on 4 vCPUs (AMD EPYC).", "PBEsol test for moments, in VASP, 4 runs (189 atoms): 1,560 to 2,274 s each on 32 vCPUs (AMD EPYC, Intel Xeon).", "PBEsol relaxation, in VASP, 4 runs (189 atoms): 783 to 6,629 s each on 32 vCPUs (AMD EPYC).", "r²SCAN single point with optical matrix elements, in VASP, 6 runs (189 atoms): 1,874 to 3,987 s each on 32 vCPUs (AMD EPYC, Intel Xeon).", "PBEsol single point with optical matrix elements, in VASP, 6 runs (189 atoms): 1,007 to 2,282 s each on 32 vCPUs (AMD EPYC, Intel Xeon).", "LDA single point with optical matrix elements, in VASP, 6 runs (189 atoms): 772 to 2,642 s each on 32 vCPUs (AMD EPYC, Intel Xeon)."]}